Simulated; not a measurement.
{"formula": "LaNi0.25Fe0.75O3", "space_group": "R-3c", "property": "random alloy", "of": {"alloy": "LaNi1-xFexO3", "x": 0.75}, "method": {"name": "r²SCAN+U (U = 2.5 eV on Fe and 2.4 eV on Ni) on a special quasirandom cell of 80 atoms, at 0 K and without the entropy of mixing", "program": "The DFT code, and icet 4.0 for the arrangement", "known_error": "We have no test on such alloys, and in our tests on eight alloys of two metals, the mixing energy missed the measured or fitted one by 17 meV per atom on average, and by 48 in Cu–Au."}, "notes": ["In our tests two codes' mixing energies differed by up to 1.3 meV per atom, which here would be 0.03 eV in the interaction parameter.", "r²SCAN+U can choose the wrong magnetic order for an end member, or give one to a crystal that really has none.", "The cell holds only 4 Ni atoms, so it is a rough stand-in for a random alloy.", "The distances are means over each shared site's 6 nearest atoms.", "The formation energy is relative to double hcp La, Fe's fitted energy, Ni's fitted energy and O₂'s fitted energy."], "caution": "Some of these results are doubtful; see the notes after them.", "structure": {"cell": {"a": 5.549, "c": 13.603}, "sites": [["La", "6a", 0, 0, 0.25], [{"Ni": 0.25, "Fe": 0.75}, "6b", 0, 0, 0], ["O", "18e", 0.4486, 0, 0.25]], "relaxed_in": "r²SCAN+U", "starting_structure": "one between the relaxed LaNiO3 and LaFeO3, both begun in the structure of LaNiO3, which is a measured one from the Crystallography Open Database"}, "values": {"mixing_energy_meV_per_atom": 23.4, "interaction_parameter_eV_per_shared_site": 0.623, "formation_energy_eV_per_atom": -2.728, "net_spin_moment_μB_per_atom": 0.8, "mean_sizes_of_spin_moments_in_atomic_spheres_μB": {"Fe": 3.9, "Ni": 1.53, "O": 0.14}, "density_g_per_cm3": 6.69, "volume_Å3_per_atom": 12.09, "volume_above_vegards_law_percent": 1.0, "mean_nearest_neighbour_distances_Å": {"Ni–O": 2.02, "Fe–O": 2.0}}, "ground_state": {"method": "r²SCAN+U", "program": "dft", "energy_above_hull_meV_per_atom": 28}, "notes_on_the_results": {"notes": ["One of its two starts of the spins gave no result, and may have been far lower, so its energies are only upper limits.", "The cell has no gap in r²SCAN+U, so HSE06 wasn't run.", "By a learned potential, LaFeO3 would distort in this structure and gain 14 meV per atom. Its energy and volume leave that out, while the alloy's cell was free to distort, so the mixing energy may be too low, and the departure from Vegard's law may be the distortion's.", "Among measured and predicted phases the hull is of LaFeO3 (Pnma) and LaNiO3 (R-3c), and lies 5 meV per atom below the end members in this structure, from which the mixing energy is taken.", "The mixing energy takes the end members on the cell's own k-points, and would be 23.3 meV per atom with them on their usual meshes. In our tests on small cells of metals, the k-points left errors of up to 4 meV per atom in the mixing energy.", "The cell's spins were started in the ferromagnetic order that was found for LaNiO3, with its ions' orbitals filled as in the end members. Another cell, which was started in LaFeO3's order, gave no result. No other start was tried, so a lower state may exist, and a real alloy's spins may be disordered. The mixing energy is taken from each end member's own lowest state, which for LaFeO3 is antiferromagnetic.", "The cell comes out as a metal with its U, which suits insulators: a U favours moments, and an order of charges or orbitals that would open a gap can be missed.", "The structure is the supercell's average, in LaNiO3's symmetry, and the atoms lie up to 0.50 Å from its sites. A learned potential took the relaxation's first steps, and DFT finished it.", "Another structure of this formula, one from the Materials Project in space group P-1, lies 19 meV per atom below the crystal. That structure has a formation energy of −2.746 eV per atom and 12.0 Å³ per atom, and is listed with 20 atoms in its primitive cell. On its own mesh of k-points, that structure's gap is zero in r²SCAN+U (a full calculation may find another magnetic order, and a gap that differs by about 1 eV)."]}, "run_times": {"this_property": ["r²SCAN+U single point, 26 runs: from 4 s (10 atoms, 50 k-points, spin-polarised, light settings) to 36 s (10 atoms, 9×9×9 k-mesh, spin-polarised) on 4 vCPUs, summing to 6.2 min.", "r²SCAN+U single point (40 atoms, 128 k-points, spin-polarised, light settings): 41 s on 16 vCPUs (AMD EPYC).", "r²SCAN+U search for the lowest filling of the orbitals, 3 runs (10 atoms, 3×3×3 k-mesh, spin-polarised, light settings): 4 to 15 s each on 4 vCPUs, summing to 30 s.", "r²SCAN+U relaxation (10 atoms, 7×7×7 k-mesh, spin-polarised, 5 steps): 25 s on 4 vCPUs (Intel Xeon 6975P-C).", "r²SCAN+U relaxation, 3 runs (20 atoms, spin-polarised): from 5 s (392 k-points, 4 steps) to 7 s (200 k-points, 9 steps) on one H100 GPU, summing to 19 s.", "r²SCAN+U relaxation, 3 runs (40 atoms, spin-polarised): from 76 s (100 k-points, 6 steps) to 2.6 min (196 k-points, 5 steps) on 16 vCPUs (AMD EPYC), summing to 5.5 min.", "r²SCAN+U single point (10 atoms, 50 k-points, spin-polarised, light settings): 16 s on 4 vCPUs (Intel Xeon 6975P-C).", "r²SCAN+U single point with band energies, 5 runs (10 atoms, 9×9×9 k-mesh, spin-polarised): from 16 s (bands at 22 k-points) to 70 s (bands at 688 k-points) on 4 vCPUs, summing to 3.0 min.", "The learned potential PET-OMat, first guess at the structure, which DFT may not use (10 atoms): 12 s on 4 vCPUs (AMD EPYC).", "r²SCAN+U single point, 11 runs: from 3 s (10 atoms, 4×4×4 k-mesh, light settings) to 38 s (10 atoms, 7×7×7 k-mesh, spin-polarised) on 4 vCPUs, summing to 3.0 min.", "r²SCAN+U single point (80 atoms, 5×5×5 k-mesh, spin-polarised): 12 min on 32 vCPUs (Intel Xeon).", "r²SCAN+U single point, 2 runs (10 atoms, 10×10×10 k-mesh, spin-polarised): 9 to 17 s each on 16 vCPUs (Intel Xeon).", "r²SCAN+U relaxation, 2 runs (10 atoms, 4×4×4 k-mesh, spin-polarised, 5 steps): 14 to 15 s each on 4 vCPUs (Intel Xeon).", "r²SCAN+U relaxation (80 atoms, 60 k-points, spin-polarised, 5 steps): 8.6 min on 16 vCPUs (AMD EPYC).", "r²SCAN+U single point with band energies, 2 runs (10 atoms, 7×7×7 k-mesh, spin-polarised): 12 s (bands at 89 k-points) and 14 s (bands at 67 k-points) on 16 vCPUs (Intel Xeon).", "The learned potential PET-OMat, relaxations of the shaken end members, with the choice of their supercell (80 atoms): 93 s on 4 vCPUs (AMD EPYC).", "icet and the learned potential PET-OMat, search for a special quasirandom structure, and its relaxation to start DFT from (80 atoms): 24 s on 4 vCPUs (AMD EPYC).", "r²SCAN+U relaxation, with its SCF unconverged, 2 runs (80 atoms, 60 k-points, spin-polarised, 1 step): 3.0 to 3.3 h each on 32 vCPUs (Intel Xeon).", "r²SCAN+U relaxation, out of memory (80 atoms, 60 k-points, spin-polarised): 22 s on 32 vCPUs (Intel Xeon).", "r²SCAN+U relaxation, unconverged (80 atoms, 60 k-points, spin-polarised, 6 steps): 34 min on 16 vCPUs (Intel Xeon).", "Together these used 224 vCPU-hours and 19 s of an H100.", "Its runs, timed or not, include those on its pure end members."]}}